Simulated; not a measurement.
{"material": "PtAl₂ on AlGaN₂(0001)", "family": "contacts to nitride semiconductors", "design": {"semiconductor": "AlGaN2", "face": "(0001)", "contact": "PtAl2"}, "name": "PtAl₂ on AlGaN₂(0001)", "semiconductor": "AlGaN2", "semiconductor_face": "(0001)", "contact": "PtAl2", "contact_structure": "relaxed from COD 9009032", "contact_space_group": "Fm-3m", "spin": "none, so any magnetic order is left out", "terminating_element": null, "segregated_element": null, "method": "Periodic cells of alternating semiconductor and contact, each with two interfaces and its own orientation of the contact, which takes the strain. The learned potential PET-MAD chose each cell's endings and arrangement. Our DFT code then relaxed all but the semiconductor's middle in r²SCAN (PAW, 480 eV). A barrier joins r²SCAN's Fermi level to the bulk's HSE06 band edges through the electrostatic potential in that middle, with spin–orbit coupling in the valence edge. It is the named face's, and the interface energy is the mean of that face's and the opposite one's. The interface energy is against the bulk semiconductor and the strained contact, whose strain energy is the learned potential's, at the chemical potentials given, which are in the middle of any range that is left free, and against the pure element for any added atoms. That with no reservoir has each cell at the potentials that favour it least, of those that the two crystals allow with the difference between the two mixed elements held as given. A relaxation has settled once its forces are under 0.12 eV/Å and the next step promises under 0.03 eV, or once they are under 0.35 eV/Å and two steps have gained under 0.03 eV.", "check_against_measurements": {"summary": "This method failed its comparison with measurements on such contacts. Against published electron barriers of 13 contacts on GaN and AlN, it was 1.16 eV off (root mean square), though studies of n-type and p-type layers differ by more than that among themselves. Within one study, the difference between two contacts was 1.00 eV off, which is worse than the 0.42 eV of predicting none. AlGaN₂, BN, most compounds and interface energies are unchecked. That comparison came before the search was made to favour stoichiometric faces, and a rerun of most of its cases was still worse than predicting none. The calculated gaps of GaN and AlN are 3.15 and 5.61 eV, against a measured 3.43 (Liu et al., MRS Proceedings) and 6.02 (Physical Review B 82, 075208, 2010). So these values are this method's, and aren't known to be a real contact's.", "properties": {}}, "notes": ["across this face the ordered alloy is a stack of pure planes, and each face is tried with only three of its four endings, so which parent compound's layer the contact meets, and a surplus of up to a plane, needn't be a preference", "on this polar face the barrier is rough, as the potential's slope in the semiconductor's middle is followed in a straight line to the face", "every interface is clean and at 0 K; the search lets the outer 3 to 4 Å of each crystal mix, which for a reactive metal can take up most or all of the contact, as that may be only 11 Å thick", "the search is short and can miss the lowest arrangement, and the barriers have no image lowering or band bending", "the k-mesh is shifted to leave out the zone's centre, so states at a band's very edge aren't sampled; a negative barrier means that the Fermi level lies in the band, and its size is rough", "VASP supplied the band edges' small steps from the k-mesh to the true extrema, and the spin–orbit shift", "the two mixed elements' chemical potentials differ as the energies of formation of AlN and GaN do, or as nearly as the contact allows", "in choosing the cells, any more or less N than a stoichiometric face has was priced at whichever end of the semiconductor's range of chemical potentials favours it least", "AlGaN₂ is an ordered crystal, which stands for the alloy with equal parts", "the search could add or remove outer atoms, so the element that meets the contact needn't be the one that usually ends this face"], "electron_barrier_eV": 1.55, "hole_barrier_eV": 2.64, "hse06_band_gap_eV": 4.18, "interface_energy_J_per_m2": 1.28, "interface_energy_with_no_reservoir_J_per_m2": 1.28, "values_are": "means over the cells", "cells_without_a_result": 0, "barrier_standard_error_eV": 0.47, "barrier_standard_error_is": "from these cells' scatter", "chemical_potentials_against_the_elements_eV": {"Al": -1.45, "Ga": 0.0, "N": -1.54, "Pt": 0.0}, "cells": [{"contact_face": "(111)", "contact_strains_percent": [-0.3, -0.3], "area_angstrom2": 60.0, "formula": "Al56Ga35N63Pt18", "electron_barrier_eV": 2.02, "hole_barrier_eV": 2.17, "interface_energy_J_per_m2": 1.24, "rough_electron_barrier_at_the_opposite_face_eV": 1.93, "k_mesh": [4, 4, 1], "largest_force_eV_per_angstrom": 0.025, "relaxation_settled": true, "thickest_mixed_layer_angstrom": 0.0, "contact_atoms": 46, "contact_atoms_over_3.6_angstrom_from_the_semiconductors": 29, "structure_from_the_learned_potential": {"lattice_angstrom": [[-1.573, 8.172, 0.0], [-6.291, -5.448, 0.0], [-0.436, -3.422, 36.304]], "species": ["Al", "Al", "Al", "Al", "Pt", "Pt", "Pt", "Pt", "Al", "Al", "Al", "Pt", "Al", "N", "N", "N", "N", "N", "N", "N", "Ga", "Ga", "Ga", "Ga", "Ga", "Ga", "Ga", "N", "N", "N", "N", "N", "N", "N", "Al", "Al", "Al", "Al", "Al", "Al", "Al", "N", "N", "N", "N", "N", "N", "N", "Ga", "Ga", "Ga", "Ga", "Ga", "Ga", "Ga", "N", "N", "N", "N", "N", "N", "N", "Al", "Al", "Al", "Al", "Al", "Al", "Al", "N", "N", "N", "N", "N", "N", "N", "Ga", "Ga", "Ga", "Ga", "Ga", "Ga", "Ga", "N", "N", "N", "N", "N", "N", "N", "Al", "Al", "Al", "Al", "Al", "Al", "Al", "N", "N", "N", "N", "N", "N", "N", "Ga", "Ga", "Ga", "Ga", "Ga", "Ga", "Ga", "N", "N", "N", "N", "N", "N", "N", "Al", "Al", "Al", "Al", "Al", "Al", "Al", "N", "N", "N", "N", "N", "N", "N", "Ga", "Ga", "Ga", "Ga", "Ga", "Ga", "Ga", "Pt", "Pt", "Pt", "Pt", "Al", "Al", "Al", "Al", "Pt", "Al", "Al", "Al", "Al", "Pt", "Pt", "Pt", "Pt", "Al", "Al", "Al", "Al", "Al", "Al", "Al", "Al", "Pt", "Pt", "Pt", "Pt", "Al", "Al", "Al", "Al"], "cartesian_positions_angstrom": [[-5.359, -0.45, -14.446], [-6.543, 3.62, -14.377], [-2.619, 2.129, -14.231], [-3.381, 6.427, -14.197], [-7.242, 1.37, -13.59], [-4.173, 4.09, -13.577], [-6.548, -2.755, -13.572], [-3.252, -0.017, -12.948], [-0.722, 0.399, -12.492], [-4.257, -2.448, -12.41], [-4.883, 2.006, -12.386], [-6.126, -0.524, -12.212], [-2.239, 4.172, -11.97], [-0.094, 0.084, -10.683], [-3.119, -0.018, -10.636], [-4.764, 2.628, -10.598], [-4.636, -2.713, -10.567], [-3.041, 5.319, -10.552], [-1.654, 2.86, -10.552], [-6.292, 0.033, -10.216], [-6.324, -3.541, -9.97], [-1.576, -0.986, -9.972], [-4.667, 4.468, -9.915], [-3.13, 1.785, -9.9], [-6.387, 1.892, -9.865], [-4.644, -0.892, -9.815], [-1.543, 4.557, -9.583], [-6.302, -3.614, -7.974], [-1.571, -0.927, -7.969], [-4.709, 4.523, -7.94], [-3.145, 1.802, -7.927], [-6.314, 1.85, -7.904], [-4.694, -0.916, -7.87], [-1.572, 4.538, -7.721], [-4.717, -2.741, -7.343], [-0.02, 0.016, -7.348], [-4.718, 2.722, -7.332], [-3.125, -0.009, -7.324], [-6.262, 0.025, -7.288], [-3.172, 5.458, -7.29], [-1.576, 2.695, -7.289], [-4.723, -2.734, -5.447], [-6.278, 0.012, -5.408], [-3.138, -0.0, -5.436], [-4.715, 2.724, -5.441], [-0.009, 0.005, -5.452], [-1.574, 2.709, -5.412], [-3.161, 5.458, -5.412], [-6.29, -3.636, -4.754], [-1.573, 4.542, -4.765], [-4.711, -0.914, -4.762], [-6.294, 1.828, -4.76], [-1.571, -0.901, -4.751], [-3.151, 1.812, -4.753], [-4.725, 4.538, -4.755], [-6.291, -3.632, -2.798], [-1.573, 4.54, -2.798], [-4.718, -0.908, -2.798], [-6.291, 1.816, -2.798], [-1.573, -0.908, -2.798], [-3.145, 1.816, -2.798], [-4.718, 4.54, -2.798], [-4.718, -2.724, -2.226], [-6.291, 0.0, -2.226], [-3.145, 0.0, -2.226], [-4.718, 2.724, -2.226], [0.0, 0.0, -2.226], [-1.573, 2.724, -2.226], [-3.145, 5.448, -2.226], [-4.718, -2.724, -0.334], [-6.291, 0.0, -0.334], [-3.145, 0.0, -0.334], [-4.718, 2.724, -0.334], [0.0, 0.0, -0.334], [-1.573, 2.724, -0.334], [-3.145, 5.448, -0.334], [-6.291, -3.632, 0.334], [-1.573, 4.54, 0.334], [-4.718, -0.908, 0.334], [-6.291, 1.816, 0.334], [-1.573, -0.908, 0.334], [-3.145, 1.816, 0.334], [-4.718, 4.54, 0.334], [-6.291, -3.632, 2.3], [-1.573, 4.54, 2.3], [-4.718, -0.908, 2.3], [-6.291, 1.816, 2.3], [-1.573, -0.908, 2.3], [-3.145, 1.816, 2.3], [-4.718, 4.54, 2.3], [-4.718, -2.724, 2.872], [-6.291, 0.0, 2.872], [-3.145, 0.0, 2.872], [-4.718, 2.724, 2.872], [0.0, 0.0, 2.872], [-1.573, 2.724, 2.872], [-3.145, 5.448, 2.872], [-4.72, -2.723, 4.77], [-6.289, 0.006, 4.771], [-3.146, 0.0, 4.773], [-4.725, 2.728, 4.766], [0.004, -0.003, 4.772], [-1.575, 2.722, 4.771], [-3.149, 5.447, 4.772], [-6.29, -3.635, 5.42], [-1.569, 4.543, 5.416], [-4.721, -0.909, 5.428], [-6.286, 1.818, 5.44], [-1.569, -0.907, 5.423], [-3.158, 1.822, 5.419], [-4.723, 4.539, 5.43], [-1.563, 4.538, 7.383], [-4.726, 4.543, 7.402], [-3.168, 1.828, 7.386], [-4.719, -0.912, 7.401], [-1.562, -0.909, 7.397], [-6.28, 1.819, 7.422], [-6.29, -3.64, 7.396], [-1.584, 2.716, 7.91], [-3.142, 0.012, 7.928], [-3.142, 5.436, 7.937], [-7.852, 2.72, 7.964], [-4.723, -2.725, 7.965], [-6.288, -0.0, 7.97], [-4.722, 2.745, 8.008], [-3.121, 0.019, 9.816], [-3.125, 5.413, 9.827], [-1.612, 2.688, 9.799], [-4.749, -2.723, 9.883], [-6.29, -0.009, 9.884], [-7.833, 2.727, 9.895], [-4.73, 2.788, 9.948], [-6.338, -3.618, 10.508], [-1.58, -0.949, 10.463], [-1.568, 4.5, 10.518], [-4.672, -0.893, 10.529], [-3.172, 1.82, 10.592], [-4.718, 4.634, 10.624], [-6.262, 1.782, 10.634], [-1.361, 3.089, 12.647], [-3.071, -1.813, 12.653], [-4.524, 0.695, 12.673], [-1.954, 7.524, 12.708], [-2.589, 5.152, 13.286], [-5.444, -1.554, 13.33], [-2.229, 0.833, 13.434], [-5.95, 2.437, 13.475], [-5.986, -3.91, 14.368], [-5.141, 4.962, 14.803], [-1.44, 3.355, 15.164], [-2.152, 7.375, 15.212], [-4.5, 0.657, 15.239], [-5.3, -1.622, 15.956], [-2.146, 1.061, 16.028], [-6.023, 2.535, 15.99], [-2.923, 5.159, 15.963], [-3.698, 2.908, 16.919], [-6.829, 0.226, 16.838], [-2.944, -1.195, 16.908], [-6.08, -3.881, 16.968], [-5.286, -1.611, 18.537], [-2.148, 1.094, 18.593], [-6.055, 2.481, 18.555], [-2.941, 5.185, 18.54], [-6.042, -3.88, 19.461], [-2.948, -1.188, 19.483], [-6.865, 0.208, 19.377], [-3.72, 2.925, 19.494], [-4.512, 0.648, 20.244], [-1.367, 3.397, 20.252], [-5.22, 4.74, 20.347], [-2.168, 7.443, 20.243]]}, "structure_relaxed_in_r2scan": {"lattice_angstrom": [[-1.573, 8.172, 0.0], [-6.291, -5.448, 0.0], [-0.459, -3.487, 36.321]], "species": ["Al", "Al", "Al", "Al", "Pt", "Pt", "Pt", "Pt", "Al", "Al", "Al", "Pt", "Al", "N", "N", "N", "N", "N", "N", "N", "Ga", "Ga", "Ga", "Ga", "Ga", "Ga", "Ga", "N", "N", "N", "N", "N", "N", "N", "Al", "Al", "Al", "Al", "Al", "Al", "Al", "N", "N", "N", "N", "N", "N", "N", "Ga", "Ga", "Ga", "Ga", "Ga", "Ga", "Ga", "N", "N", "N", "N", "N", "N", "N", "Al", "Al", "Al", "Al", "Al", "Al", "Al", "N", "N", "N", "N", "N", "N", "N", "Ga", "Ga", "Ga", "Ga", "Ga", "Ga", "Ga", "N", "N", "N", "N", "N", "N", "N", "Al", "Al", "Al", "Al", "Al", "Al", "Al", "N", "N", "N", "N", "N", "N", "N", "Ga", "Ga", "Ga", "Ga", "Ga", "Ga", "Ga", "N", "N", "N", "N", "N", "N", "N", "Al", "Al", "Al", "Al", "Al", "Al", "Al", "N", "N", "N", "N", "N", "N", "N", "Ga", "Ga", "Ga", "Ga", "Ga", "Ga", "Ga", "Pt", "Pt", "Pt", "Pt", "Al", "Al", "Al", "Al", "Pt", "Al", "Al", "Al", "Al", "Pt", "Pt", "Pt", "Pt", "Al", "Al", "Al", "Al", "Al", "Al", "Al", "Al", "Pt", "Pt", "Pt", "Pt", "Al", "Al", "Al", "Al"], "cartesian_positions_angstrom": [[-5.402, -0.466, -14.483], [-6.538, 3.688, -14.396], [-2.625, 2.188, -14.233], [-3.337, 6.489, -14.222], [-7.199, 1.442, -13.686], [-4.174, 4.166, -13.593], [-6.553, -2.735, -13.582], [-3.238, 0.016, -12.945], [-0.682, 0.401, -12.494], [-4.32, -2.412, -12.396], [-4.904, 2.074, -12.404], [-6.088, -0.421, -12.231], [-2.216, 4.19, -11.967], [-0.095, 0.089, -10.668], [-3.12, -0.021, -10.582], [-4.766, 2.628, -10.59], [-4.634, -2.71, -10.55], [-3.037, 5.317, -10.537], [-1.658, 2.873, -10.538], [-6.3, 0.01, -10.181], [-6.328, -3.532, -9.978], [-1.576, -0.983, -9.972], [-4.669, 4.47, -9.919], [-3.132, 1.784, -9.906], [-6.389, 1.876, -9.868], [-4.651, -0.885, -9.808], [-1.546, 4.554, -9.57], [-6.304, -3.614, -7.967], [-1.566, -0.929, -7.953], [-4.71, 4.522, -7.932], [-3.147, 1.804, -7.916], [-6.312, 1.852, -7.894], [-4.693, -0.92, -7.852], [-1.577, 4.535, -7.703], [-4.718, -2.743, -7.341], [-0.018, 0.015, -7.348], [-4.717, 2.722, -7.331], [-3.124, -0.009, -7.328], [-6.264, 0.024, -7.295], [-3.173, 5.457, -7.287], [-1.578, 2.694, -7.288], [-4.723, -2.736, -5.439], [-6.278, 0.01, -5.405], [-3.136, -0.002, -5.43], [-4.714, 2.723, -5.432], [-0.007, 0.004, -5.444], [-1.573, 2.708, -5.403], [-3.161, 5.456, -5.402], [-6.289, -3.638, -4.754], [-1.572, 4.541, -4.769], [-4.71, -0.915, -4.766], [-6.293, 1.825, -4.762], [-1.571, -0.902, -4.753], [-3.15, 1.809, -4.755], [-4.726, 4.535, -4.755], [-6.291, -3.632, -2.798], [-1.573, 4.54, -2.798], [-4.718, -0.908, -2.798], [-6.291, 1.816, -2.798], [-1.573, -0.908, -2.798], [-3.145, 1.816, -2.798], [-4.718, 4.54, -2.798], [-4.718, -2.724, -2.226], [-6.291, 0.0, -2.226], [-3.145, 0.0, -2.226], [-4.718, 2.724, -2.226], [0.0, 0.0, -2.226], [-1.573, 2.724, -2.226], [-3.145, 5.448, -2.226], [-4.718, -2.724, -0.334], [-6.291, 0.0, -0.334], [-3.145, 0.0, -0.334], [-4.718, 2.724, -0.334], [0.0, 0.0, -0.334], [-1.573, 2.724, -0.334], [-3.145, 5.448, -0.334], [-6.291, -3.632, 0.334], [-1.573, 4.54, 0.334], [-4.718, -0.908, 0.334], [-6.291, 1.816, 0.334], [-1.573, -0.908, 0.334], [-3.145, 1.816, 0.334], [-4.718, 4.54, 0.334], [-6.291, -3.632, 2.3], [-1.573, 4.54, 2.3], [-4.718, -0.908, 2.3], [-6.291, 1.816, 2.3], [-1.573, -0.908, 2.3], [-3.145, 1.816, 2.3], [-4.718, 4.54, 2.3], [-4.718, -2.724, 2.872], [-6.291, 0.0, 2.872], [-3.145, 0.0, 2.872], [-4.718, 2.724, 2.872], [0.0, 0.0, 2.872], [-1.573, 2.724, 2.872], [-3.145, 5.448, 2.872], [-4.718, -2.722, 4.765], [-6.287, 0.005, 4.765], [-3.147, 0.001, 4.767], [-4.724, 2.728, 4.762], [0.006, -0.004, 4.766], [-1.575, 2.722, 4.766], [-3.148, 5.446, 4.766], [-6.289, -3.635, 5.421], [-1.567, 4.544, 5.418], [-4.72, -0.908, 5.433], [-6.284, 1.817, 5.444], [-1.57, -0.907, 5.424], [-3.159, 1.821, 5.424], [-4.723, 4.537, 5.433], [-1.563, 4.541, 7.373], [-4.727, 4.541, 7.396], [-3.171, 1.826, 7.382], [-4.719, -0.908, 7.397], [-1.565, -0.908, 7.384], [-6.279, 1.818, 7.413], [-6.291, -3.637, 7.382], [-1.586, 2.718, 7.915], [-3.142, 0.01, 7.946], [-3.141, 5.437, 7.94], [-7.854, 2.721, 7.963], [-4.725, -2.723, 7.97], [-6.29, 0.001, 7.986], [-4.722, 2.742, 8.028], [-3.115, 0.011, 9.825], [-3.119, 5.414, 9.814], [-1.616, 2.689, 9.787], [-4.755, -2.721, 9.877], [-6.295, -0.006, 9.889], [-7.834, 2.734, 9.868], [-4.726, 2.783, 9.96], [-6.344, -3.618, 10.49], [-1.564, -0.953, 10.486], [-1.572, 4.494, 10.54], [-4.68, -0.894, 10.557], [-3.156, 1.816, 10.631], [-4.712, 4.635, 10.629], [-6.28, 1.791, 10.666], [-1.374, 3.092, 12.665], [-3.091, -1.846, 12.616], [-4.525, 0.702, 12.665], [-1.954, 7.501, 12.71], [-2.613, 5.142, 13.304], [-5.448, -1.535, 13.344], [-2.211, 0.822, 13.409], [-5.934, 2.487, 13.447], [-5.976, -3.923, 14.356], [-5.147, 4.994, 14.804], [-1.386, 3.378, 15.186], [-2.148, 7.37, 15.21], [-4.488, 0.65, 15.213], [-5.297, -1.617, 15.949], [-2.132, 1.057, 15.992], [-6.009, 2.527, 15.983], [-2.933, 5.137, 15.962], [-3.679, 2.883, 16.939], [-6.827, 0.208, 16.847], [-2.943, -1.197, 16.915], [-6.077, -3.88, 16.958], [-5.27, -1.597, 18.508], [-2.137, 1.091, 18.544], [-6.029, 2.48, 18.522], [-2.93, 5.189, 18.527], [-6.016, -3.886, 19.447], [-2.946, -1.189, 19.52], [-6.852, 0.223, 19.391], [-3.709, 2.913, 19.522], [-4.517, 0.623, 20.219], [-1.348, 3.376, 20.189], [-5.23, 4.717, 20.398], [-2.167, 7.425, 20.23]]}}, {"contact_face": "(111)", "contact_strains_percent": [-0.3, -0.3], "area_angstrom2": 60.0, "formula": "Al62Ga32N63Pt19", "electron_barrier_eV": 1.08, "hole_barrier_eV": 3.11, "interface_energy_J_per_m2": 1.32, "rough_electron_barrier_at_the_opposite_face_eV": 2.42, "k_mesh": [4, 4, 1], "largest_force_eV_per_angstrom": 0.167, "relaxation_settled": true, "thickest_mixed_layer_angstrom": 0.0, "contact_atoms": 53, "contact_atoms_over_3.6_angstrom_from_the_semiconductors": 35, "structure_from_the_learned_potential": {"lattice_angstrom": [[-1.573, 8.172, 0.0], [-6.291, -5.448, 0.0], [-0.422, -0.818, 37.553]], "species": ["Pt", "Al", "Al", "Al", "Al", "Pt", "Pt", "Pt", "Pt", "Al", "Al", "Al", "N", "N", "N", "N", "N", "N", "N", "Ga", "Ga", "Ga", "Ga", "Ga", "Ga", "Ga", "N", "N", "N", "N", "N", "N", "N", "Al", "Al", "Al", "Al", "Al", "Al", "Al", "N", "N", "N", "N", "N", "N", "N", "Ga", "Ga", "Ga", "Ga", "Ga", "Ga", "Ga", "N", "N", "N", "N", "N", "N", "N", "Al", "Al", "Al", "Al", "Al", "Al", "Al", "N", "N", "N", "N", "N", "N", "N", "Ga", "Ga", "Ga", "Ga", "Ga", "Ga", "Ga", "N", "N", "N", "N", "N", "N", "N", "Al", "Al", "Al", "Al", "Al", "Al", "Al", "N", "N", "N", "N", "N", "N", "N", "Ga", "Ga", "Ga", "Ga", "Ga", "Ga", "Ga", "Al", "N", "N", "N", "N", "N", "N", "Al", "N", "Al", "Al", "Al", "Al", "Al", "N", "Al", "N", "N", "Al", "N", "N", "N", "Ga", "Ga", "Ga", "Ga", "Al", "N", "Pt", "Pt", "Al", "Al", "Al", "Al", "Pt", "Pt", "Pt", "Pt", "Al", "Al", "Al", "Al", "Al", "Al", "Al", "Al", "Pt", "Pt", "Pt", "Pt", "Al", "Al", "Al", "Al", "Al", "Al", "Al", "Al", "Pt", "Pt", "Pt", "Pt", "Al", "Al", "Al", "Al"], "cartesian_positions_angstrom": [[-6.571, 1.918, -14.781], [-1.835, 2.78, -13.779], [-2.727, 6.898, -13.902], [-4.921, 0.179, -13.882], [-5.901, 4.185, -13.787], [-3.504, -1.753, -13.222], [-7.294, -0.35, -13.196], [-0.377, 0.883, -12.937], [-4.206, 2.481, -12.912], [-2.768, 0.475, -12.246], [-3.313, 4.784, -12.26], [-6.298, -2.02, -11.627], [-4.682, 2.719, -10.625], [-6.313, -0.155, -10.606], [-0.012, -0.004, -10.621], [-4.839, -2.656, -10.519], [-3.204, 5.376, -10.49], [-3.084, 0.068, -10.464], [-1.447, 2.774, -10.445], [-6.286, 1.753, -10.123], [-1.527, -0.939, -9.898], [-4.852, 4.521, -9.894], [-4.657, -0.846, -9.816], [-3.096, 1.925, -9.848], [-1.604, 4.562, -9.738], [-6.298, -3.762, -9.728], [-6.286, 1.799, -8.007], [-1.566, -0.922, -7.92], [-4.752, 4.539, -7.928], [-4.703, -0.892, -7.879], [-3.133, 1.841, -7.896], [-1.579, 4.553, -7.826], [-6.288, -3.658, -7.817], [-4.742, 2.715, -7.358], [-3.122, 0.016, -7.326], [-6.281, 0.026, -7.323], [-3.174, 5.448, -7.314], [-7.841, 2.679, -7.324], [-4.72, -2.717, -7.301], [-1.57, 2.727, -7.282], [-4.718, -2.719, -5.418], [-6.286, 0.007, -5.43], [-3.138, 0.006, -5.434], [-4.727, 2.723, -5.452], [0.005, -0.016, -5.43], [-1.574, 2.725, -5.404], [-3.159, 5.447, -5.426], [-6.29, -3.641, -4.761], [-1.573, 4.548, -4.762], [-4.714, -0.901, -4.761], [-6.287, 1.815, -4.755], [-1.574, -0.909, -4.759], [-3.153, 1.821, -4.762], [-4.723, 4.534, -4.759], [-6.291, -3.632, -2.798], [-1.573, 4.54, -2.798], [-4.718, -0.908, -2.798], [-6.291, 1.816, -2.798], [-1.573, -0.908, -2.798], [-3.145, 1.816, -2.798], [-4.718, 4.54, -2.798], [-4.718, -2.724, -2.226], [-6.291, 0.0, -2.226], [-3.145, 0.0, -2.226], [-4.718, 2.724, -2.226], [0.0, 0.0, -2.226], [-1.573, 2.724, -2.226], [-3.145, 5.448, -2.226], [-4.718, -2.724, -0.334], [-6.291, 0.0, -0.334], [-3.145, 0.0, -0.334], [-4.718, 2.724, -0.334], [0.0, 0.0, -0.334], [-1.573, 2.724, -0.334], [-3.145, 5.448, -0.334], [-6.291, -3.632, 0.334], [-1.573, 4.54, 0.334], [-4.718, -0.908, 0.334], [-6.291, 1.816, 0.334], [-1.573, -0.908, 0.334], [-3.145, 1.816, 0.334], [-4.718, 4.54, 0.334], [-6.291, -3.632, 2.3], [-1.573, 4.54, 2.3], [-4.718, -0.908, 2.3], [-6.291, 1.816, 2.3], [-1.573, -0.908, 2.3], [-3.145, 1.816, 2.3], [-4.718, 4.54, 2.3], [-4.718, -2.724, 2.872], [-6.291, 0.0, 2.872], [-3.145, 0.0, 2.872], [-4.718, 2.724, 2.872], [0.0, 0.0, 2.872], [-1.573, 2.724, 2.872], [-3.145, 5.448, 2.872], [-4.697, -2.732, 4.773], [-6.282, 0.016, 4.773], [-3.15, -0.015, 4.775], [-4.742, 2.744, 4.774], [0.005, -0.019, 4.777], [-1.569, 2.73, 4.867], [-3.163, 5.453, 4.769], [-6.236, -3.664, 5.374], [-1.577, 4.614, 5.382], [-4.731, -0.923, 5.416], [-6.286, 1.82, 5.459], [-1.569, -0.914, 5.427], [-3.208, 1.797, 5.355], [-4.707, 4.543, 5.466], [-1.582, 2.733, 7.396], [-4.728, -0.924, 7.374], [-3.169, 1.826, 7.356], [-1.554, -0.935, 7.394], [-1.583, 4.561, 7.395], [-6.288, 1.819, 7.448], [-4.711, 4.538, 7.468], [-3.14, -0.006, 7.857], [-6.28, -3.629, 7.408], [-6.284, -0.019, 7.983], [-4.712, 2.718, 8.026], [-3.134, 5.442, 8.049], [-4.714, -2.709, 7.993], [-1.59, 8.171, 7.988], [-3.124, 0.031, 9.676], [-4.738, 4.545, 10.508], [-6.31, -0.074, 9.85], [-0.066, 0.105, 9.878], [-6.3, -3.591, 10.472], [-4.694, 2.745, 9.966], [-4.732, -2.735, 9.936], [-3.133, 5.387, 9.998], [-6.347, 1.822, 10.55], [-4.638, -0.836, 10.559], [-3.218, 1.676, 10.671], [-1.626, -0.863, 10.607], [-1.514, 4.708, 10.832], [-1.545, 2.764, 11.02], [-3.124, -0.154, 12.601], [-7.102, 0.967, 12.702], [-1.994, 2.158, 13.004], [-3.158, 6.093, 13.323], [-5.455, -0.749, 13.394], [-6.254, 3.328, 13.41], [-1.548, 4.274, 14.237], [-0.762, 0.253, 14.195], [-3.884, -2.605, 14.051], [-4.641, 1.574, 14.218], [-3.865, 3.787, 15.07], [-6.987, 1.183, 15.217], [-3.085, -0.252, 15.166], [-6.258, -2.983, 15.079], [-0.727, 0.223, 16.746], [-3.879, -2.552, 16.669], [-1.522, 4.264, 16.763], [-4.64, 1.581, 16.749], [-7.012, 1.109, 17.665], [-3.881, 3.839, 17.654], [-6.218, -2.979, 17.644], [-3.089, -0.273, 17.646], [-2.3, 2.011, 18.519], [-5.434, -0.722, 18.516], [-3.1, 6.096, 18.517], [-6.228, 3.395, 18.537], [-7.014, 1.118, 20.148], [-3.887, 3.82, 20.22], [-6.217, -2.982, 20.213], [-3.083, -0.264, 20.21], [-5.432, -0.686, 21.094], [-2.294, 1.99, 21.096], [-6.246, 3.364, 21.131], [-3.077, 6.101, 21.1], [-0.813, 0.26, 22.081], [-3.875, -2.529, 21.868], [-1.546, 4.178, 21.916], [-4.534, 1.624, 22.098]]}, "structure_relaxed_in_r2scan": {"lattice_angstrom": [[-1.573, 8.172, 0.0], [-6.291, -5.448, 0.0], [-0.714, -1.067, 37.549]], "species": ["Pt", "Al", "Al", "Al", "Al", "Pt", "Pt", "Pt", "Pt", "Al", "Al", "Al", "N", "N", "N", "N", "N", "N", "N", "Ga", "Ga", "Ga", "Ga", "Ga", "Ga", "Ga", "N", "N", "N", "N", "N", "N", "N", "Al", "Al", "Al", "Al", "Al", "Al", "Al", "N", "N", "N", "N", "N", "N", "N", "Ga", "Ga", "Ga", "Ga", "Ga", "Ga", "Ga", "N", "N", "N", "N", "N", "N", "N", "Al", "Al", "Al", "Al", "Al", "Al", "Al", "N", "N", "N", "N", "N", "N", "N", "Ga", "Ga", "Ga", "Ga", "Ga", "Ga", "Ga", "N", "N", "N", "N", "N", "N", "N", "Al", "Al", "Al", "Al", "Al", "Al", "Al", "N", "N", "N", "N", "N", "N", "N", "Ga", "Ga", "Ga", "Ga", "Ga", "Ga", "Ga", "Al", "N", "N", "N", "N", "N", "N", "Al", "N", "Al", "Al", "Al", "Al", "Al", "N", "Al", "N", "N", "Al", "N", "N", "N", "Ga", "Ga", "Ga", "Ga", "Al", "N", "Pt", "Pt", "Al", "Al", "Al", "Al", "Pt", "Pt", "Pt", "Pt", "Al", "Al", "Al", "Al", "Al", "Al", "Al", "Al", "Pt", "Pt", "Pt", "Pt", "Al", "Al", "Al", "Al", "Al", "Al", "Al", "Al", "Pt", "Pt", "Pt", "Pt", "Al", "Al", "Al", "Al"], "cartesian_positions_angstrom": [[-6.535, 1.929, -14.759], [-1.81, 2.804, -13.788], [-2.651, 6.912, -13.899], [-4.895, 0.178, -13.868], [-5.868, 4.21, -13.773], [-3.41, -1.738, -13.264], [-7.258, -0.351, -13.21], [-0.349, 0.917, -12.959], [-4.171, 2.508, -12.901], [-2.727, 0.494, -12.256], [-3.249, 4.794, -12.262], [-6.33, -2.024, -11.602], [-4.69, 2.719, -10.596], [-6.309, -0.154, -10.572], [-0.006, -0.002, -10.587], [-4.85, -2.651, -10.498], [-3.202, 5.372, -10.483], [-3.078, 0.076, -10.474], [-1.442, 2.779, -10.39], [-6.286, 1.752, -10.127], [-1.527, -0.937, -9.906], [-4.858, 4.523, -9.909], [-4.652, -0.84, -9.822], [-3.1, 1.928, -9.852], [-1.604, 4.572, -9.722], [-6.288, -3.765, -9.712], [-6.288, 1.799, -7.981], [-1.569, -0.921, -7.911], [-4.75, 4.541, -7.919], [-4.699, -0.89, -7.868], [-3.135, 1.84, -7.884], [-1.581, 4.558, -7.803], [-6.286, -3.657, -7.792], [-4.742, 2.717, -7.362], [-3.122, 0.017, -7.326], [-6.278, 0.027, -7.323], [-3.178, 5.45, -7.312], [-7.843, 2.678, -7.323], [-4.717, -2.715, -7.303], [-1.571, 2.727, -7.286], [-4.717, -2.718, -5.408], [-6.284, 0.005, -5.419], [-3.136, 0.007, -5.423], [-4.725, 2.724, -5.443], [0.004, -0.018, -5.418], [-1.573, 2.725, -5.397], [-3.16, 5.447, -5.414], [-6.289, -3.641, -4.769], [-1.572, 4.548, -4.769], [-4.712, -0.902, -4.766], [-6.285, 1.815, -4.762], [-1.574, -0.91, -4.762], [-3.152, 1.822, -4.768], [-4.724, 4.533, -4.764], [-6.291, -3.632, -2.798], [-1.573, 4.54, -2.798], [-4.718, -0.908, -2.798], [-6.291, 1.816, -2.798], [-1.573, -0.908, -2.798], [-3.145, 1.816, -2.798], [-4.718, 4.54, -2.798], [-4.718, -2.724, -2.226], [-6.291, 0.0, -2.226], [-3.145, 0.0, -2.226], [-4.718, 2.724, -2.226], [0.0, 0.0, -2.226], [-1.573, 2.724, -2.226], [-3.145, 5.448, -2.226], [-4.718, -2.724, -0.334], [-6.291, 0.0, -0.334], [-3.145, 0.0, -0.334], [-4.718, 2.724, -0.334], [0.0, 0.0, -0.334], [-1.573, 2.724, -0.334], [-3.145, 5.448, -0.334], [-6.291, -3.632, 0.334], [-1.573, 4.54, 0.334], [-4.718, -0.908, 0.334], [-6.291, 1.816, 0.334], [-1.573, -0.908, 0.334], [-3.145, 1.816, 0.334], [-4.718, 4.54, 0.334], [-6.291, -3.632, 2.3], [-1.573, 4.54, 2.3], [-4.718, -0.908, 2.3], [-6.291, 1.816, 2.3], [-1.573, -0.908, 2.3], [-3.145, 1.816, 2.3], [-4.718, 4.54, 2.3], [-4.718, -2.724, 2.872], [-6.291, 0.0, 2.872], [-3.145, 0.0, 2.872], [-4.718, 2.724, 2.872], [0.0, 0.0, 2.872], [-1.573, 2.724, 2.872], [-3.145, 5.448, 2.872], [-4.72, -2.74, 4.779], [-6.298, 0.006, 4.767], [-3.139, 0.007, 4.768], [-4.718, 2.728, 4.767], [0.006, 0.008, 4.776], [-1.568, 2.725, 4.769], [-3.15, 5.435, 4.766], [-6.303, -3.628, 5.448], [-1.575, 4.537, 5.431], [-4.72, -0.912, 5.392], [-6.284, 1.822, 5.433], [-1.563, -0.92, 5.403], [-3.146, 1.832, 5.424], [-4.716, 4.531, 5.445], [-1.621, 2.757, 8.025], [-4.709, -0.918, 7.334], [-3.152, 1.842, 7.385], [-1.55, -0.931, 7.349], [-1.576, 4.54, 7.392], [-6.287, 1.818, 7.401], [-4.715, 4.523, 7.438], [-3.126, 0.001, 7.86], [-6.313, -3.618, 7.463], [-6.271, -0.014, 7.934], [-4.721, 2.69, 8.029], [-3.13, 5.452, 7.981], [-4.704, -2.701, 7.942], [-1.584, 8.143, 7.968], [-3.109, 0.006, 9.671], [-4.71, 4.53, 10.322], [-6.264, -0.046, 9.783], [-0.044, 0.026, 9.866], [-6.294, -3.62, 10.15], [-4.709, 2.711, 9.988], [-4.696, -2.754, 9.874], [-3.14, 5.399, 9.896], [-6.347, 1.769, 10.613], [-4.645, -0.852, 10.532], [-3.12, 1.68, 10.673], [-1.634, -0.906, 10.637], [-1.511, 4.661, 10.59], [-1.547, 2.8, 9.995], [-3.252, -0.338, 12.583], [-7.278, 0.788, 12.664], [-2.537, 1.834, 13.578], [-3.357, 5.862, 13.321], [-5.642, -0.98, 13.311], [-6.476, 3.093, 13.515], [-1.741, 4.074, 14.235], [-0.969, -0.019, 14.272], [-4.093, -2.809, 14.114], [-4.909, 1.307, 14.291], [-4.098, 3.615, 15.087], [-7.257, 0.908, 15.25], [-3.328, -0.518, 15.179], [-6.441, -3.175, 15.069], [-0.969, -0.006, 16.762], [-4.121, -2.801, 16.716], [-1.764, 4.009, 16.764], [-4.879, 1.333, 16.772], [-7.254, 0.89, 17.729], [-4.118, 3.601, 17.658], [-6.452, -3.201, 17.648], [-3.33, -0.516, 17.661], [-2.524, 1.794, 18.525], [-5.666, -0.956, 18.562], [-3.344, 5.862, 18.554], [-6.461, 3.188, 18.549], [-7.258, 0.875, 20.197], [-4.136, 3.576, 20.234], [-6.474, -3.222, 20.22], [-3.334, -0.508, 20.21], [-5.673, -0.917, 21.131], [-2.549, 1.752, 21.085], [-6.497, 3.141, 21.148], [-3.322, 5.86, 21.117], [-1.043, 0.039, 22.072], [-4.115, -2.748, 21.839], [-1.781, 3.943, 21.909], [-4.794, 1.403, 22.103]]}}], "run_times": ["structure search with the learned potential PET-MAD, 2 runs (172 to 176 atoms): 526 to 881 s each on 16 vCPUs (AMD EPYC, Intel Xeon).", "r²SCAN relaxation in our DFT code, 2 runs (172 to 176 atoms): 227 to 472 s each on 16 vCPUs (AMD EPYC).", "r²SCAN single point in our DFT code (172 atoms): 511 s on 16 vCPUs (AMD EPYC).", "r²SCAN single point in our DFT code (176 atoms): 144 s on 16 vCPUs (AMD EPYC)."]}